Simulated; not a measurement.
{"formula": "Rb2Ag2ZrS4", "space_group": "C222", "property": "refractive index and optical absorption", "method": {"name": "r²SCAN+rVV10 by independent particles, moved to HSE06's gap, without excitons, local fields, phonons or spin–orbit coupling", "program": "dft", "known_error": "In our tests on 54 crystals with direct gaps over 1.2 eV, it missed the refractive index measured below the gap by 3% on average, while Abbe numbers were about a quarter too high, and absorption near the edge was often only half the measured."}, "notes": ["The onsets share the error of HSE06's gap. In our tests on nine compounds of Cu with an early transition metal, HSE06 was usually too wide, by 0.3 eV on average, and in two such oxides of Ag it was within 0.25.", "The remaining notes are on the crystal's structure and ground state.", "r²SCAN+rVV10 puts Cu's and Ag's filled d levels too high, so such a compound's gap is typically 0.6 to 1.1 eV too narrow, and can close."], "structure": {"cell": {"a": 6.033, "b": 13.347, "c": 6.016}, "sites": [["Rb", "4k", 0.25, 0.25, 0.2696], ["Ag", "2a", 0, 0, 0], ["Ag", "2c", 0.5, 0, 0.5], ["Zr", "2b", 0, 0.5, 0], ["S", "8l", 0.2298, 0.3924, 0.7709]], "relaxed_in": "r²SCAN+rVV10", "starting_structure": "a calculated one, made by putting other elements into a structure from the Materials Project or the Crystallography Open Database and relaxing it with the learned potential PET-OMat"}, "values": {"refractive_index_at_long_wavelengths": 2.19, "electronic_permittivity": 4.78, "refractive_index_at_589_nm": 2.3, "refractive_index_at_589_nm_by_polarisation": {"along a": 2.32, "along b": 2.25, "along c": 2.32}, "birefringence_at_long_wavelengths": 0.061, "birefringence_at_589_nm": 0.068, "abbe_number": 14, "onset_of_direct_absorption_at_1_per_μm_eV": 3.46, "onset_above_band_gap_eV": 0.5, "onset_of_direct_absorption_at_10_per_μm_eV": 3.84, "direct_absorption_at_589_nm_per_μm": 0, "efficiency_of_an_ideal_solar_cell_0.5_μm_thick_by_direct_absorption_percent": 1.2}, "ground_state": {"method": "r²SCAN+rVV10", "program": "dft", "energy_above_hull_meV_per_atom": 17, "magnetic_order": "none"}, "notes_on_the_results": {"notes": ["Every transition is moved up by 0.68 eV, which makes the least direct gap 3.42 eV, as in HSE06. The band gap in HSE06 is 2.96 eV, and without phonons nothing is absorbed between the two.", "The transition across r²SCAN+rVV10's least direct gap, at Γ, is allowed: its Kane energy 2|p|²/m is 1.15 eV, as a mean over polarisations (0.00 along a, 3.5 along b and 0.00 along c).", "Some polarisation reaches 1 per μm at 3.42 eV, and at 3.68 eV all of them do, a spread of 0.26 eV. By axis, it is first reached at 3.52 eV along a, 3.42 eV along b and 3.68 eV along c.", "Up to 10 eV, the mean ε₂, smoothed by 0.1 eV, has peaks of 7.3 at 4.7 eV, 5.6 at 5.7 eV and 5.0 at 8.4 eV.", "Sunlight (AM1.5G) offers 2.1 mA/cm² above the band gap of 2.96 eV, of which a film 500 nm thick on a mirror, with no reflection at its front, absorbs 0.5 by direct transitions. With only the radiative loss of a perfect absorber with that gap, a film's efficiency would be 1.2%. With so indirect a gap a real film also absorbs with a phonon's help, as silicon does, and could be far more efficient."]}, "run_times": {"this_property": ["HSE06 single point with band energies (9 atoms, 36 k-points, bands at 5 k-points): 23 s on 16 vCPUs (Intel Xeon).", "r²SCAN+rVV10 single point with independent-particle optics (9 atoms, 96 k-points, 48-point k-mesh for the optics, 95 bands, k·p interpolation between the k-points): 42 s on 4 vCPUs (Intel Xeon).", "r²SCAN+rVV10 single point with independent-particle optics (9 atoms, 96 k-points, 1 k-point for the optics, 25 empty bands): 29 s on 4 vCPUs (Intel Xeon).", "Together these used 11 vCPU-minutes."]}}